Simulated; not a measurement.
{"formula": "Cr2P3O10", "space_group": "P2_1/m", "property": "magnetic moments under pressure", "method": {"name": "r²SCAN+U (U = 1 eV on Cr), from cells of slightly less and more volume with the shape and atoms relaxed, at 0 K", "program": "dft", "known_error": "In our tests of r²SCAN on three strongly magnetic metals, the net moment's fall with pressure was within 12% of the measured one in two of them, but three times too small in YFe₂, and in 29 crystals whose d ln m/d ln V was 1 or more, another meta-GGA found no magnetic order in half, and typically differed by a factor of two in the rest."}, "notes": ["The remaining notes are on the crystal's structure and ground state.", "r²SCAN+U can choose the wrong magnetic order, or give one to a crystal that really has none."], "caution": "Some of these results are doubtful; see the notes after them.", "structure": {"cell": {"a": 4.661, "b": 8.385, "c": 8.953, "beta": 98.6}, "sites": [["Cr", "4f", 0.0556, 0.0694, 0.3264], ["P", "2e", 0.326, 0.25, 0.8114], ["P", "2e", 0.4782, 0.25, 0.142], ["P", "2e", 0.6053, 0.25, 0.534], ["O", "2e", 0.2952, 0.25, 0.4442], ["O", "2e", 0.5269, 0.25, 0.9681], ["O", "2e", 0.5767, 0.25, 0.707], ["O", "2e", 0.7951, 0.25, 0.225], ["O", "4f", 0.1577, 0.0993, 0.7889], ["O", "4f", 0.2298, 0.5972, 0.493], ["O", "4f", 0.3252, 0.0974, 0.1721]], "relaxed_in": "r²SCAN+U (U = 1 eV on Cr)", "starting_structure": "a calculated one from the Materials Project"}, "values": {"log_moment_slope_with_log_volume": 0.08, "hydrostatic_bulk_modulus_GPa": 108}, "ground_state": {"method": "r²SCAN+U", "program": "dft", "energy_above_hull_meV_per_atom": 62, "magnetic_order": "antiferromagnetic"}, "notes_on_the_results": {"notes": ["With 2% less and more volume (steps of 0.02 in ln V), and the shape and atoms relaxed, in the same magnetic order, the pressure changes by +2.27 and −2.06 GPa, which is a bulk modulus of 108 GPa. Each 1% of volume changes a by 0.44%, b by 0.35% and c by 0.28%, and the angles too.", "The integral of the spin density's size, which is 0.48 μB per atom, changes by −0.16% when squeezed and by +0.17% when stretched, so d ln m/d ln V is 0.08.", "Its elastic constants didn't settle whether the structure is mechanically stable, and these results are for it with its symmetry kept.", "The remaining notes are on the crystal's structure and ground state.", "The ground state's Fermi level lies about 0.2 eV above a gap of about 1.9 eV, with 4 electrons between them for every 60 atoms, and about 0.3 eV below a gap of about 0.7 eV, with 4 holes between them for every 60 atoms.", "The crystal comes out as a metal with its U, which suits insulators: a U favours moments, and an order of charges or orbitals that would open a gap can be missed."]}, "run_times": {"this_property": ["r²SCAN+U relaxation in a fixed cell, 9 runs (60 atoms, 150 k-points, spin-polarised): from 2.4 min (2 steps) to 9.1 min (7 steps) on 16 vCPUs, summing to 44 min."]}}